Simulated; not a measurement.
{"defect": "N in place of O", "place": "4.4 Å from the electrode's outer plane at interface 1, in the amorphous SiO₂", "stack": "amorphous SiO₂ between Ru(0001) electrodes with 1.1 more O per nm²", "series": ["N in place of O, in a stack of amorphous SiO₂ between Ru(0001) electrodes with 1.1 more O per nm², by its depth"], "model": "The clean cell has 185 atoms and an area of 95 Å², with sides of 9.8 and 9.8 Å. It repeats the electrode and the oxide with no vacuum, so it's a shorted capacitor with two interfaces, whose outer planes of metal are 21.1 Å apart. The electrode is 5 atomic planes of hcp Ru(0001). It has r²SCAN's lattice. The oxide has 1 O atom beyond its formula for each interface. The learned potential PET-MAD melted the oxide and cooled it over 19 ps to its bulk's density, with springs that kept the electrode whole, the silica fully bonded and the layers from mixing. r²SCAN took the lowest of 2 such stacks, tried 14 local disturbances on it (none of the last round lowered it by over 0.06 eV), and relaxed its atoms and period. A later switch of two bonds lowered it by 0.7 eV, and is included. It is one model, and a real interface has many structures. A barrier comes from a straight line through the oxide's inner potentials, extended towards the metal, though in a glass they can bend. ", "method": "Plane-wave PAW DFT, with waves that fade out about a cutoff of 510 eV and end at 561, a shifted 2×2×1 k-mesh and 0.2 eV of Gaussian smearing, extrapolated to none. The meta-GGA r²SCAN and the screened hybrid HSE06 each relaxed all the atoms, and the meta-GGA LAK is a single point on r²SCAN's structures. Each functional's last run had a search for lower electronic states, and a free spin unless a note says otherwise. A hybrid gives the oxide the widest gap of these, and is the least suited to the metal. The learned potential PET-MAD relaxed 15 starts at this site. r²SCAN relaxed 1 of the resulting forms, and then the lowest with its ions moved as for a higher and a lower charge. HSE06 began from r²SCAN's lowest, from any near rival of another charge, and with those moves if a level lay near the Fermi level. Before r²SCAN's lowest form was chosen, another learned potential relaxed 64 distortions of the best so far, and r²SCAN relaxed 1 of the new forms that it gave. The lattice is the clean stack's. Every formation energy includes r²SCAN's step to a 4×4×1 mesh, which is +0.01 eV. The oxide's band edges are its bulk's in the same functional, lined up by the potential at its inner atoms. A glass's lie in the tails of its bands. The cell is neutral, so any charge on the defect comes from the electrodes, whose Fermi level sets it. Every value is for this cell's 10.5 × 10¹³ defects per cm², with no correction to a lone defect. Inside the oxide that density favours smaller charges, lowers a positive defect's levels and raises a negative one's. No value has vibrations or temperature.", "known_errors": "Against 10 measured barriers for electrons, in stacks with stoichiometric interfaces, HSE06 was 1.34 eV off on average (42% of their size), mostly too low. That failed our check, as it did no better between like cases than predicting no change. Against 8 measured barriers for electrons, in stacks with oxidised interfaces, HSE06 was 0.80 eV off on average (25% of their size), mostly too low. That failed our check, as it did no better between like cases than predicting no change. A defect's shift of the barrier had the measured sign in 9 of 9 cases in HSE06, as a median over sites, though 7 of those medians were under 0.1 eV. No formation energy or size of a shift was checked. Where this model's barriers differ from a real gate's, a defect inside the oxide can take another charge there, and its energy differs by about its charge times that. In r²SCAN, doubling the cell's area (at one k-point) lowered the formation energies of charged defects inside the oxide by 0.07 to 0.21 eV in HfO₂ (four cases, averaging 3.5% of their mean size) and by 0.4 to 0.5 eV in SiO₂ (three, 23%). It moved two in amorphous Al₂O₃ by −0.1 and +0.7 eV, the second of which had rebuilt the small cell's glass, and two at an interface by up to 0.06 eV. A harder search, from other random starts, agreed within 0.02 eV in 22 of 23 sampled cases, and lowered one O vacancy in a glass by 1.4 eV (23%). Both used only PET-MAD. Further starts from another learned potential lowered 5 of 50 cases by over 0.1 eV, by a median of 0.4 eV (19%) and up to 4.8, and the method says whether this case had those. No search annealed, so a lower form can still be missed, above all in a glass.", "notes": ["With a free spin HSE06 makes a false magnet of this electrode (0.32 μB on its average atom), which its values here include.", "In HSE06 the spins of far atoms differ from the clean stack's, which adds noise to that energy."], "conventions": "A formation energy exchanges atoms with N₂ molecules and O₂ molecules. Edges and peaks count from the Fermi level, and the near atoms' places from the defect, with z rising through the oxide from interface 1 to 2. The barrier runs from the Fermi level to the oxide's conduction edge, and HSE06's is for its own relaxed stack. The bands' shift fades towards a far electrode because the two are shorted. The barrier's shift follows that of the bands back to the nearer interface, and a positive one raises the electrode's effective work function. A peak is one in the density of Kohn–Sham states on the oxide's atoms near the defect, between −5 and +2.8 eV, and isn't a charge transition level. An orbital of both spins that lay wholly on those atoms would count as two states.", "the_site_in_the_clean_stack_in_r²SCAN": [{"atom": "O172", "bonds_angstrom": ["Si 1.63", "Si 1.63"], "bader_charge": -1.68}], "formation_energy_eV": {"HSE06": 5.1, "LAK": 4.83, "r²SCAN": 4.89}, "electron_barrier_of_the_clean_interface_eV": {"HSE06": 3.37, "LAK": 2.76, "r²SCAN": 3.07}, "shift_of_that_barrier_eV": {"HSE06": 2.19, "LAK": 1.74, "r²SCAN": 1.62}, "agreement_of_the_functionals": {"formation_energy": "the same sign in all, with a spread of 0.27 eV, or 5% of its mean size", "shift_of_the_barrier": "the same sign in all, with a spread of 0.57 eV, or 31% of its mean size"}, "relaxed_structure": {"HSE06": {"bonds_angstrom": {"N186": {"Si104": 1.63, "Si115": 1.64}}, "largest_move_of_a_host_atom_angstrom": {"within 5 Å": 0.2, "beyond": 0.15}, "near_atoms_angstrom": {"N186": [0.0, 0.0, 0.0], "Si104": [1.38, 0.84, 0.21], "Si115": [-0.94, -0.91, 0.98], "O88": [-2.5, -0.95, 0.36], "O92": [-0.28, -2.41, 1.25], "O94": [1.96, 0.84, 1.74], "O184": [2.67, 0.3, -0.65], "O113": [1.28, 2.48, -0.19], "O164": [-1.32, -0.38, 2.51], "O142": [-0.34, 2.52, 1.88], "O167": [-2.76, 1.67, 0.64], "Si85": [0.33, 3.45, 0.67], "Si122": [-3.54, 0.28, 0.39], "Si157": [-1.85, 2.8, 1.29], "O76": [-1.2, 3.75, 0.08], "Si134": [2.01, 0.73, 3.32], "Si102": [-0.83, 0.01, 3.97]}}, "r²SCAN": {"bonds_angstrom": {"N186": {"Si104": 1.65, "Si115": 1.65}}, "largest_move_of_a_host_atom_angstrom": {"within 5 Å": 0.16, "beyond": 0.11}}}, "other_minima_without_the_electronic_search": {"HSE06": [{"eV_higher": 0.57, "bonded_to": "two Si"}], "r²SCAN": [{"eV_higher": 0.55, "bonded_to": "two Si"}]}, "electrons": {"HSE06": {"oxide_edges_nearest_the_defect_in_the_clean_stack_eV": {"valence": -4.12, "conduction": 3.35}, "those_edges_as_the_layer_of_defects_shifts_them_eV": {"valence": -2.69, "conduction": 4.78}, "peaks_that_it_adds_in_that_gap": [{"eV": -0.61, "state": "filled", "states_on_the_near_atoms": 2.8, "mostly_on": ["N186"]}], "bader_electrons_gained_by_the_electrode": -0.55, "bader_charges": {"N186": -2.27, "Si104": 3.29, "Si115": 3.29}, "their_changes_from_the_clean_stack": {"Si104": -0.05, "Si115": -0.05}, "spin_on_the_near_atoms_muB": 0.04, "shift_of_the_oxide's_bands_eV_by_distance_from_that_interface": {"6 Å": 1.43, "10 Å": 1.23, "12 Å": 1.01, "15 Å": 0.62, "17 Å": 0.35}}, "LAK": {"oxide_edges_nearest_the_defect_in_the_clean_stack_eV": {"valence": -3.46, "conduction": 2.76}, "those_edges_as_the_layer_of_defects_shifts_them_eV": {"valence": -2.32, "conduction": 3.9}, "peaks_that_it_adds_in_that_gap": [{"eV": -0.71, "state": "filled", "states_on_the_near_atoms": 2.8, "mostly_on": ["N186"]}, {"eV": -0.1, "state": "at the Fermi level", "states_on_the_near_atoms": 1.1, "mostly_on": ["N186"]}], "bader_electrons_gained_by_the_electrode": -0.45, "bader_charges": {"N186": -2.2, "Si104": 3.35, "Si115": 3.35}, "their_changes_from_the_clean_stack": {"Si104": -0.04, "Si115": -0.04}, "spin_on_the_near_atoms_muB": 0.24, "shift_of_the_oxide's_bands_eV_by_distance_from_that_interface": {"6 Å": 1.15, "10 Å": 0.98, "12 Å": 0.8, "15 Å": 0.48, "17 Å": 0.28}}, "r²SCAN": {"oxide_edges_nearest_the_defect_in_the_clean_stack_eV": {"valence": -3.31, "conduction": 3.06}, "those_edges_as_the_layer_of_defects_shifts_them_eV": {"valence": -2.25, "conduction": 4.12}, "peaks_that_it_adds_in_that_gap": [{"eV": -0.76, "state": "filled", "states_on_the_near_atoms": 2.9, "mostly_on": ["N186"]}, {"eV": -0.08, "state": "at the Fermi level", "states_on_the_near_atoms": 1.0, "mostly_on": ["N186"]}], "bader_electrons_gained_by_the_electrode": -0.41, "bader_charges": {"N186": -2.14, "Si104": 3.32, "Si115": 3.31}, "their_changes_from_the_clean_stack": {"Si104": -0.04, "Si115": -0.05}, "spin_on_the_near_atoms_muB": 0.29, "shift_of_the_oxide's_bands_eV_by_distance_from_that_interface": {"6 Å": 1.07, "10 Å": 0.91, "12 Å": 0.74, "15 Å": 0.45, "17 Å": 0.26}}}, "run_times": ["search of the defect's forms with the learned potential PET-MAD (185 atoms): 105 s on 16 vCPUs (Intel Xeon).", "relaxation with r²SCAN, 5 runs (185 atoms): 163 to 1,985 s each on 16 vCPUs (AMD EPYC, AMD EPYC 9755, Intel Xeon, Intel Xeon 6975P-C).", "single point with r²SCAN, 2 runs (185 atoms): 195 to 492 s each on 16 vCPUs (AMD EPYC).", "relaxations with a learned potential, and not DFT (185 atoms): 11 s on one shared H100.", "single point with r²SCAN, 3 runs (185 atoms): 26 to 44 s each on one H100.", "single point with HSE06 (185 atoms): 1,002 s on one H200.", "relaxation with HSE06, 5 runs (185 atoms): 77 to 259 s each on one H100.", "single point with HSE06, 2 runs (185 atoms): 198 to 314 s each on one H100.", "single point with LAK (185 atoms): 747 s on 16 vCPUs (AMD EPYC).", "single point with LAK, 2 runs (185 atoms): 35 to 46 s each on one H100."]}